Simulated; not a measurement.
{"formula": "Sc2Co3Ir", "space_group": "R-3m", "property": "magnetic moments under pressure", "method": {"name": "r²SCAN, from cells of slightly less and more volume with the shape and atoms relaxed, at 0 K", "program": "dft", "known_error": "In our tests of r²SCAN on three strongly magnetic metals, the net moment's fall with pressure was within 12% of the measured one in two of them, but three times too small in YFe₂, and in 29 crystals whose d ln m/d ln V was 1 or more, another meta-GGA found no magnetic order in half, and typically differed by a factor of two in the rest."}, "notes": ["The values leave out spin–orbit coupling.", "The remaining notes are on the crystal's structure and ground state.", "r²SCAN puts the magnetic metals Cr, Fe and Co too low in energy beside many of their compounds, so one that has been made can seem unstable, most of all where that element is among its competing phases.", "r²SCAN can give a metal moments that are too large, or that the real one lacks, and can choose the wrong order."], "values": {"log_moment_slope_with_log_volume": 0.94, "hydrostatic_bulk_modulus_GPa": 159}, "structure": {"cell": {"a": 4.797, "c": 13.105}, "sites": [["Sc", "6c", 0, 0, 0.382], ["Co", "9d", 0.5, 0, 0.5], ["Ir", "3a", 0, 0, 0]], "relaxed_in": "r²SCAN", "starting_structure": "a calculated one from the Alexandria database"}, "ground_state": {"method": "r²SCAN", "program": "dft", "energy_above_hull_meV_per_atom": 18, "magnetic_order": "ferromagnetic"}, "notes_on_the_results": {"notes": ["With 2% less and more volume (steps of 0.02 in ln V), and the shape and atoms relaxed, in the same magnetic order, the pressure changes by +3.32 and −3.04 GPa, which is a bulk modulus of 159 GPa. Each 1% of volume changes a by 0.28% and c by 0.44%.", "The integral of the spin density's size, which is 1.15 μB per atom, changes by −1.93% when squeezed and by +1.83% when stretched, so d ln m/d ln V is 0.94. The net moment changes by −0.037 and +0.034 μB per formula unit."]}, "run_times": {"this_property": ["r²SCAN relaxation in a fixed cell, 7 runs (6 atoms, 11×11×11 k-mesh, spin-polarised): from 12 s (1 step) to 20 s (3 steps) on 16 vCPUs (AMD EPYC), summing to 1.8 min."]}}